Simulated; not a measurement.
{"formula": "NaFe2(HPO4)(PO4)", "space_group": "P-1", "property": "magnetic ordering temperature, exchange couplings and magnons", "method": {"name": "r²SCAN+U (U = 2.5 eV on Fe) fit to collinear orders' energies, with a classical Monte Carlo", "program": "The DFT code and UppASD 6.0.2", "known_error": "On oxides and fluorides with a U it was mostly too low, and came within a quarter of the measured ordering temperature for 7 of 9 in our first test but only 1 of 11 in a second, where it gave 0.1 to 2 times the measured one, and it was far too high for a ferromagnetic iodide."}, "notes": ["These values belong to the calculated collinear order, which may well not be the real one, and another order would have others.", "The couplings are from the energies of collinear orders, with the relaxed crystal held. 26 runs were made, in cells of up to 56 atoms. The k-meshes have 12 to 24 points.", "The model leaves out anisotropy, which can hold a collinear order against a small gain.", "The Curie–Weiss temperature is much rougher than an ordering temperature, and can have the wrong sign where couplings compete.", "A coupling's neighbours are the number of such pairs that an atom of its first site has, on average.", "With the same couplings, quantum spins S would have mean-field and Curie–Weiss temperatures (S + 1)/S times as large as these classical ones.", "With a U the couplings and magnons may still be too strong. Classical spins order too low, which can hide that in the temperature.", "An element's sites are numbered as they come in the structure.", "The remaining notes are on the crystal's structure and ground state.", "In our tests on oxides, the gap in r²SCAN with a U missed measured ones by 0.5 eV on average, and was about as often too wide as too narrow.", "r²SCAN+U can choose the wrong magnetic order, or give one to a crystal that really has none."], "caution": "Some of these results are doubtful; see the notes after them.", "structure": {"cell": {"a": 5.192, "b": 8.502, "c": 8.865, "alpha": 94.52, "beta": 100.7, "gamma": 105.29}, "sites": [["Na", "2i", 0.0744, 0.313, 0.3132], ["Fe", "2i", 0.1839, 0.8804, 0.0931], ["Fe", "2i", 0.2779, 0.3961, 0.7271], ["H", "2i", 0.4257, 0.9383, 0.624], ["P", "2i", 0.3518, 0.7473, 0.4264], ["P", "2i", 0.3782, 0.2571, 0.063], ["O", "2i", 0.1002, 0.6004, 0.365], ["O", "2i", 0.1896, 0.1184, 0.1289], ["O", "2i", 0.207, 0.2587, 0.899], ["O", "2i", 0.3036, 0.8238, 0.5841], ["O", "2i", 0.3478, 0.7736, 0.9469], ["O", "2i", 0.38, 0.8793, 0.3172], ["O", "2i", 0.3892, 0.3085, 0.5395], ["O", "2i", 0.4168, 0.4177, 0.166]], "relaxed_in": "r²SCAN+U (U = 2.5 eV on Fe)", "starting_structure": "a measured one from the Crystallography Open Database"}, "values": {"curie_temperature_K": null, "mean_field_temperature_K": null, "curie_weiss_temperature_K": -17, "model_keeps_the_order": false, "magnon_bandwidth_meV": null, "mean_spins_with_what_they_induce_μB": {"Fe1": 4.0, "Fe2": 4.0}, "chief_couplings": [{"pair": "Fe1–Fe1", "distance_Å": 3.45, "neighbours": 1, "spins": "parallel", "J_meV": 1.1}, {"pair": "Fe1–Fe1", "distance_Å": 4.08, "neighbours": 1, "spins": "parallel", "J_meV": -0.97}, {"pair": "Fe1–Fe1", "distance_Å": 5.19, "neighbours": 2, "spins": "parallel", "J_meV": -0.24}, {"pair": "Fe1–Fe2", "distance_Å": 3.59, "neighbours": 1, "spins": "opposed", "J_meV": -1.87}, {"pair": "Fe1–Fe2", "distance_Å": 4.27, "neighbours": 1, "spins": "opposed", "J_meV": -0.07}, {"pair": "Fe1–Fe2", "distance_Å": 5.22, "neighbours": 1, "spins": "opposed", "J_meV": -0.2}, {"pair": "Fe1–Fe2", "distance_Å": 5.63, "neighbours": 1, "spins": "opposed", "J_meV": -0.22}, {"pair": "Fe1–Fe2", "distance_Å": 5.63, "neighbours": 1, "spins": "opposed", "J_meV": -0.13}, {"pair": "Fe1–Fe2", "distance_Å": 5.99, "neighbours": 1, "spins": "opposed", "J_meV": -0.91}, {"pair": "Fe2–Fe2", "distance_Å": 4.92, "neighbours": 1, "spins": "parallel", "J_meV": -1.12}, {"pair": "Fe2–Fe2", "distance_Å": 5.2, "neighbours": 2, "spins": "parallel", "J_meV": -0.19}, {"pair": "Fe2–Fe2", "distance_Å": 5.2, "neighbours": 1, "spins": "parallel", "J_meV": -0.09}, {"pair": "Fe2–Fe2", "distance_Å": 5.2, "neighbours": 1, "spins": "parallel", "J_meV": -0.07}]}, "ground_state": {"method": "r²SCAN+U", "program": "dft", "energy_above_hull_meV_per_atom": 22, "magnetic_order": "ferrimagnetic"}, "notes_on_the_results": {"notes": ["They are fitted to E = −Σ J e·e over pairs of unit vectors, so a positive J favours parallel spins. There are 16 couplings, out to 6.7 Å, which take in those of longer bonds. Of the couplings, 3 are too small to tell from none, and taken as none. The fit misses the energies by 0.01 meV per spin, where those energies span 4.1 meV per spin. One of the orders lies 0.69 meV per spin below the calculated order.", "All of one atom's couplings add up to: Fe1 +3.06, Fe2 +1.74 meV. In such a sum each counts as positive where it favours this order. In the model, parallel spins lie 3.4 meV per spin above this order, with the structure held.", "Cooled in UppASD, the model ends in a spiral or canted state, 0.72 meV per spin below this order. That gain is 37.4% of the cooled state's energy. In that state the Fe1–Fe1 pairs at 4.08 Å that are parallel in this order have a mean cosine of −0.92, and the Fe1–Fe1 pairs at 5.19 Å that are parallel in this order have a mean cosine of −1.00.", "In a classical Monte Carlo (UppASD) the cooled state orders at 5.3 K, against 16 K in mean field. Since that state isn't the collinear order that was calculated, neither of its temperatures is given as a value. In one direction the order has next to no stiffness, so the Monte Carlo's figure depends much on the shape of the sample that was simulated, and isn't given as a value.", "The remaining notes are on the crystal's structure and ground state.", "Its opposed Fe moments are equal, as in an antiferromagnet, and it counts as ferrimagnetic only because no symmetry relates their sites."]}, "run_times": {"this_property": ["r²SCAN+U single point, 26 runs (spin-polarised): from 12 s (28 atoms, 24 k-points) to 34 s (56 atoms, 18 k-points) on 16 vCPUs (AMD EPYC), summing to 8.9 min.", "UppASD, classical Heisenberg Monte Carlo temperature scan with the model's ground state (4 spins and 21 couplings per cell, supercells of some thousands of spins): 3.1 min on 16 vCPUs (AMD EPYC).", "Together these used 3.2 vCPU-hours."]}}